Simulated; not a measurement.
{"material": "LuSi on GaN(0001)", "family": "contacts to nitride semiconductors", "design": {"semiconductor": "GaN", "face": "(0001)", "contact": "LuSi"}, "name": "LuSi on GaN(0001)", "semiconductor": "GaN", "semiconductor_face": "(0001)", "contact": "LuSi", "contact_structure": "CrB type", "contact_space_group": "Cmcm", "spin": "none, so any magnetic order is left out", "terminating_element": null, "segregated_element": null, "method": "Periodic cells of alternating semiconductor and contact, each with two interfaces and its own orientation of the contact, which takes the strain. The learned potential PET-MAD chose each cell's endings and arrangement. Our DFT code then relaxed all but the semiconductor's middle in r²SCAN (PAW, 480 eV). That build's own runs of the bulk crystals set its energies and levels against tables of the crystals' lattices, energies of formation and HSE06 band edges. A barrier joins r²SCAN's Fermi level to the bulk's HSE06 band edges through the electrostatic potential in that middle, with spin–orbit coupling in the valence edge. It is the named face's, and the interface energy is the mean of that face's and the opposite one's. The interface energy is against the bulk semiconductor and the strained contact, whose strain energy is the learned potential's, at the chemical potentials given, which are in the middle of any range that is left free, and against the pure element for any added atoms. That with no reservoir has each cell at the potentials that favour it least, of those that the two crystals allow. A relaxation has settled once its forces are under 0.12 eV/Å and the next step promises under 0.03 eV, or once they are under 0.35 eV/Å and two steps have gained under 0.03 eV.", "check_against_measurements": {"summary": "This method failed its comparison with measurements on such contacts. Against published electron barriers of 13 contacts on GaN and AlN, it was 1.16 eV off (root mean square), though studies of n-type and p-type layers differ by more than that among themselves. Within one study, the difference between two contacts was 1.00 eV off, which is worse than the 0.42 eV of predicting none. AlGaN₂, BN, most compounds and interface energies are unchecked. That comparison came before the search was made to favour stoichiometric faces, and a rerun of most of its cases was still worse than predicting none. The calculated gaps of GaN and AlN are 3.15 and 5.61 eV, against a measured 3.43 (Liu et al., MRS Proceedings) and 6.02 (Physical Review B 82, 075208, 2010). So these values are this method's, and aren't known to be a real contact's.", "properties": {}}, "notes": ["on this polar face the barrier is rough, as the potential's slope in the semiconductor's middle is followed in a straight line to the face", "the 4f electrons of Lu are held in the core, as for a trivalent atom", "every interface is clean and at 0 K; the search lets the outer 3 to 4 Å of each crystal mix, which for a reactive metal can take up most or all of the contact, as that may be only 11 Å thick", "the search is short and can miss the lowest arrangement, and the barriers have no image lowering or band bending", "the k-mesh is shifted to leave out the zone's centre, so states at a band's very edge aren't sampled; a negative barrier means that the Fermi level lies in the band, and its size is rough", "VASP supplied the band edges' small steps from the k-mesh to the true extrema, and the spin–orbit shift", "in choosing the cells, any more or less N than a stoichiometric face has was priced at whichever end of the semiconductor's range of chemical potentials favours it least", "the search could add or remove outer atoms, so the element that meets the contact needn't be the one that usually ends this face"], "caution": "Some of these results are doubtful; see the notes after them.", "electron_barrier_eV": 0.58, "hole_barrier_eV": 2.57, "hse06_band_gap_eV": 3.15, "interface_energy_J_per_m2": 0.48, "interface_energy_with_no_reservoir_J_per_m2": 1.41, "values_are": "means over the cells", "cells_without_a_result": 0, "barrier_standard_error_eV": 0.17, "barrier_standard_error_is": "from these cells' scatter", "chemical_potentials_against_the_elements_eV": {"Ga": -0.65, "N": -0.65, "Lu": -0.85, "Si": -0.85}, "cells": [{"contact_face": "(010)", "contact_strains_percent": [1.6, -2.6], "area_angstrom2": 61.6, "formula": "Ga56Lu24N62Si18", "electron_barrier_eV": 0.9, "hole_barrier_eV": 2.26, "interface_energy_J_per_m2": 0.42, "rough_electron_barrier_at_the_opposite_face_eV": 0.74, "depth_of_the_deepest_atom_whose_bonding_differs_from_the_bulks_angstrom": 5.2, "k_mesh": [4, 4, 1], "largest_force_eV_per_angstrom": 0.069, "relaxation_settled": true, "thickest_mixed_layer_angstrom": 2.1, "contact_atoms": 42, "contact_atoms_over_3.6_angstrom_from_the_semiconductors": 25, "structure_from_the_learned_potential": {"lattice_angstrom": [[-1.594, 8.284, 0.0], [-6.377, -5.523, 0.0], [0.468, -3.085, 36.318]], "species": ["Lu", "Lu", "Lu", "Lu", "N", "Lu", "Lu", "Lu", "Lu", "Si", "Si", "N", "N", "N", "N", "N", "N", "N", "Ga", "Ga", "Ga", "Ga", "Ga", "Ga", "Ga", "N", "N", "N", "N", "N", "N", "N", "Ga", "Ga", "Ga", "Ga", "Ga", "Ga", "Ga", "N", "N", "N", "N", "N", "N", "N", "Ga", "Ga", "Ga", "Ga", "Ga", "Ga", "Ga", "N", "N", "N", "N", "N", "N", "N", "Ga", "Ga", "Ga", "Ga", "Ga", "Ga", "Ga", "N", "N", "N", "N", "N", "N", "N", "Ga", "Ga", "Ga", "Ga", "Ga", "Ga", "Ga", "N", "N", "N", "N", "N", "N", "N", "Ga", "Ga", "Ga", "Ga", "Ga", "Ga", "Ga", "N", "N", "N", "N", "N", "N", "N", "Ga", "Ga", "Ga", "Ga", "Ga", "Ga", "Ga", "Ga", "Ga", "N", "Ga", "N", "Ga", "N", "N", "N", "N", "N", "Ga", "Ga", "Ga", "Lu", "N", "Lu", "N", "Lu", "N", "Lu", "N", "N", "Lu", "Lu", "Lu", "Lu", "Si", "Si", "Si", "Si", "Si", "Si", "Si", "Si", "Lu", "Lu", "Lu", "Lu", "Lu", "Lu", "Lu", "Lu", "Si", "Si", "Si", "Si", "Si", "Si", "Si", "Si"], "cartesian_positions_angstrom": [[-2.02, 0.014, -15.317], [-1.207, 5.501, -15.26], [-4.446, 2.805, -15.143], [-5.217, -2.687, -15.133], [-1.786, 0.08, -13.225], [-1.729, 2.346, -12.91], [-3.735, 5.964, -12.894], [-7.605, 2.588, -12.869], [-4.678, 0.137, -12.547], [-4.714, 3.085, -12.468], [-4.882, -2.98, -12.44], [-6.267, 0.012, -10.812], [-3.188, 5.567, -10.782], [-1.592, 2.738, -10.746], [-4.766, 2.795, -10.702], [-7.931, 2.737, -10.682], [-4.803, -2.786, -10.665], [-3.299, -0.022, -10.716], [-1.551, 4.632, -10.196], [-1.618, -0.874, -10.098], [-6.374, 1.804, -10.019], [-6.417, -3.727, -10.021], [-3.161, 1.816, -10.037], [-4.722, 4.646, -10.008], [-4.804, -0.94, -9.912], [-1.583, 4.617, -8.191], [-1.603, -0.909, -8.137], [-6.361, 1.836, -8.094], [-6.375, -3.68, -8.093], [-3.189, 1.843, -8.108], [-4.776, 4.605, -8.092], [-4.789, -0.94, -8.026], [-3.164, 5.535, -7.484], [-1.593, 2.79, -7.481], [-1.6, 8.279, -7.465], [-3.176, 0.003, -7.442], [-6.398, -0.004, -7.443], [-4.774, 2.759, -7.444], [-4.784, -2.785, -7.418], [-4.78, -2.768, -5.49], [-6.382, 0.0, -5.505], [-3.184, 0.002, -5.504], [-4.78, 2.761, -5.507], [-0.0, -0.002, -5.518], [-1.594, 2.769, -5.528], [-3.183, 5.524, -5.53], [-6.383, -3.683, -4.865], [-1.596, 4.603, -4.862], [-4.782, -0.918, -4.864], [-6.378, 1.843, -4.864], [-1.59, -0.923, -4.865], [-3.182, 1.844, -4.865], [-4.773, 4.603, -4.863], [-6.377, -3.682, -2.917], [-1.594, 4.602, -2.917], [-4.783, -0.92, -2.917], [-6.377, 1.841, -2.917], [-1.594, -0.92, -2.917], [-3.188, 1.841, -2.917], [-4.783, 4.602, -2.917], [-4.783, -2.761, -2.277], [-6.377, 0.0, -2.277], [-3.188, 0.0, -2.277], [-4.783, 2.761, -2.277], [0.0, 0.0, -2.277], [-1.594, 2.761, -2.277], [-3.188, 5.522, -2.277], [-4.783, -2.761, -0.32], [-6.377, 0.0, -0.32], [-3.188, 0.0, -0.32], [-4.783, 2.761, -0.32], [0.0, 0.0, -0.32], [-1.594, 2.761, -0.32], [-3.188, 5.522, -0.32], [-6.377, -3.682, 0.32], [-1.594, 4.602, 0.32], [-4.783, -0.92, 0.32], [-6.377, 1.841, 0.32], [-1.594, -0.92, 0.32], [-3.188, 1.841, 0.32], [-4.783, 4.602, 0.32], [-6.377, -3.682, 2.277], [-1.594, 4.602, 2.277], [-4.783, -0.92, 2.277], [-6.377, 1.841, 2.277], [-1.594, -0.92, 2.277], [-3.188, 1.841, 2.277], [-4.783, 4.602, 2.277], [-4.783, -2.761, 2.917], [-6.377, 0.0, 2.917], [-3.188, 0.0, 2.917], [-4.783, 2.761, 2.917], [0.0, 0.0, 2.917], [-1.594, 2.761, 2.917], [-3.188, 5.522, 2.917], [-4.833, -2.778, 4.935], [-6.409, -0.016, 4.888], [-3.152, 0.015, 4.812], [-4.745, 2.79, 4.821], [0.016, -0.001, 4.917], [-1.574, 2.733, 4.933], [-3.246, 5.526, 4.906], [-6.377, -3.722, 5.655], [-1.612, 4.582, 5.548], [-4.778, -0.9, 5.554], [-6.341, 1.836, 5.542], [-1.585, -0.89, 5.5], [-3.206, 1.825, 5.484], [-4.859, 4.583, 5.502], [-3.669, -0.323, 7.591], [-3.05, 5.278, 7.524], [-3.393, 1.697, 7.496], [-5.317, 2.368, 7.652], [-1.752, -1.071, 7.524], [-1.824, 2.796, 7.941], [-4.86, 4.435, 7.754], [-6.496, -3.752, 7.798], [-6.768, 1.648, 8.829], [-4.788, -1.036, 9.007], [-1.689, 3.948, 9.507], [-4.793, -2.959, 8.663], [-0.481, -0.115, 8.635], [-6.608, -0.26, 9.362], [-3.818, 4.209, 10.271], [-4.683, -3.582, 10.628], [-4.011, 0.061, 10.8], [-0.988, 0.163, 10.647], [-6.944, -3.21, 10.776], [-4.112, 2.225, 10.939], [-6.415, 2.324, 10.878], [-6.167, 0.091, 11.209], [-3.64, 4.809, 12.346], [-4.234, -3.094, 12.811], [-1.159, -0.289, 12.841], [-3.584, 2.58, 13.034], [-6.685, -0.293, 13.151], [-3.876, -0.309, 13.735], [-7.116, -3.073, 13.671], [-6.353, 2.526, 13.811], [-3.078, 5.297, 13.919], [-5.964, -4.425, 15.335], [-2.785, -1.681, 15.355], [-1.959, 3.794, 15.359], [-5.126, 1.086, 15.345], [-2.349, 1.061, 15.978], [-5.538, -1.687, 15.983], [-4.767, 3.843, 16.025], [-1.545, 6.628, 15.974], [-5.948, -4.432, 18.202], [-2.757, -1.676, 18.19], [-1.95, 3.834, 18.184], [-5.143, 1.088, 18.215], [-2.363, 1.078, 18.846], [-5.536, -1.671, 18.855], [-4.759, 3.842, 18.858], [-1.546, 6.614, 18.828], [-1.162, -0.306, 20.439], [-4.344, -3.041, 20.484], [-3.543, 2.448, 20.46], [-6.724, -0.287, 20.432]]}, "structure_relaxed_in_r2scan": {"lattice_angstrom": [[-1.594, 8.284, 0.0], [-6.377, -5.523, 0.0], [0.449, -3.057, 36.329]], "species": ["Lu", "Lu", "Lu", "Lu", "N", "Lu", "Lu", "Lu", "Lu", "Si", "Si", "N", "N", "N", "N", "N", "N", "N", "Ga", "Ga", "Ga", "Ga", "Ga", "Ga", "Ga", "N", "N", "N", "N", "N", "N", "N", "Ga", "Ga", "Ga", "Ga", "Ga", "Ga", "Ga", "N", "N", "N", "N", "N", "N", "N", "Ga", "Ga", "Ga", "Ga", "Ga", "Ga", "Ga", "N", "N", "N", "N", "N", "N", "N", "Ga", "Ga", "Ga", "Ga", "Ga", "Ga", "Ga", "N", "N", "N", "N", "N", "N", "N", "Ga", "Ga", "Ga", "Ga", "Ga", "Ga", "Ga", "N", "N", "N", "N", "N", "N", "N", "Ga", "Ga", "Ga", "Ga", "Ga", "Ga", "Ga", "N", "N", "N", "N", "N", "N", "N", "Ga", "Ga", "Ga", "Ga", "Ga", "Ga", "Ga", "Ga", "Ga", "N", "Ga", "N", "Ga", "N", "N", "N", "N", "N", "Ga", "Ga", "Ga", "Lu", "N", "Lu", "N", "Lu", "N", "Lu", "N", "N", "Lu", "Lu", "Lu", "Lu", "Si", "Si", "Si", "Si", "Si", "Si", "Si", "Si", "Lu", "Lu", "Lu", "Lu", "Lu", "Lu", "Lu", "Lu", "Si", "Si", "Si", "Si", "Si", "Si", "Si", "Si"], "cartesian_positions_angstrom": [[-2.006, -0.017, -15.318], [-1.184, 5.466, -15.247], [-4.424, 2.756, -15.131], [-5.226, -2.722, -15.157], [-1.751, -0.067, -13.215], [-1.725, 2.242, -12.876], [-3.723, 5.992, -12.876], [-7.582, 2.563, -12.863], [-4.7, 0.075, -12.556], [-4.59, 2.939, -12.498], [-5.039, -2.844, -12.486], [-6.269, 0.016, -10.774], [-3.206, 5.563, -10.764], [-1.598, 2.724, -10.729], [-4.761, 2.794, -10.689], [-7.93, 2.737, -10.675], [-4.823, -2.773, -10.675], [-3.3, -0.019, -10.703], [-1.556, 4.63, -10.234], [-1.625, -0.873, -10.111], [-6.37, 1.804, -10.024], [-6.413, -3.728, -10.025], [-3.173, 1.81, -10.033], [-4.749, 4.642, -10.036], [-4.812, -0.935, -9.909], [-1.588, 4.615, -8.185], [-1.604, -0.907, -8.127], [-6.365, 1.84, -8.081], [-6.38, -3.683, -8.08], [-3.189, 1.842, -8.087], [-4.785, 4.607, -8.101], [-4.79, -0.939, -8.011], [-3.169, 5.531, -7.5], [-1.595, 2.792, -7.485], [-1.603, 8.277, -7.468], [-3.177, 0.002, -7.442], [-6.404, -0.004, -7.452], [-4.778, 2.763, -7.45], [-4.786, -2.785, -7.423], [-4.782, -2.768, -5.486], [-6.384, 0.001, -5.502], [-3.186, 0.002, -5.496], [-4.781, 2.764, -5.503], [-0.003, -0.001, -5.511], [-1.595, 2.77, -5.52], [-3.185, 5.524, -5.531], [-6.385, -3.683, -4.87], [-1.599, 4.604, -4.869], [-4.785, -0.919, -4.869], [-6.379, 1.844, -4.87], [-1.592, -0.925, -4.871], [-3.184, 1.845, -4.87], [-4.774, 4.604, -4.868], [-6.377, -3.682, -2.917], [-1.594, 4.602, -2.917], [-4.783, -0.92, -2.917], [-6.377, 1.841, -2.917], [-1.594, -0.92, -2.917], [-3.188, 1.841, -2.917], [-4.783, 4.602, -2.917], [-4.783, -2.761, -2.277], [-6.377, 0.0, -2.277], [-3.188, 0.0, -2.277], [-4.783, 2.761, -2.277], [0.0, 0.0, -2.277], [-1.594, 2.761, -2.277], [-3.188, 5.522, -2.277], [-4.783, -2.761, -0.32], [-6.377, 0.0, -0.32], [-3.188, 0.0, -0.32], [-4.783, 2.761, -0.32], [0.0, 0.0, -0.32], [-1.594, 2.761, -0.32], [-3.188, 5.522, -0.32], [-6.377, -3.682, 0.32], [-1.594, 4.602, 0.32], [-4.783, -0.92, 0.32], [-6.377, 1.841, 0.32], [-1.594, -0.92, 0.32], [-3.188, 1.841, 0.32], [-4.783, 4.602, 0.32], [-6.377, -3.682, 2.277], [-1.594, 4.602, 2.277], [-4.783, -0.92, 2.277], [-6.377, 1.841, 2.277], [-1.594, -0.92, 2.277], [-3.188, 1.841, 2.277], [-4.783, 4.602, 2.277], [-4.783, -2.761, 2.917], [-6.377, 0.0, 2.917], [-3.188, 0.0, 2.917], [-4.783, 2.761, 2.917], [0.0, 0.0, 2.917], [-1.594, 2.761, 2.917], [-3.188, 5.522, 2.917], [-4.822, -2.79, 4.924], [-6.397, -0.014, 4.876], [-3.142, 0.014, 4.803], [-4.73, 2.793, 4.808], [0.014, -0.005, 4.912], [-1.573, 2.74, 4.946], [-3.247, 5.535, 4.878], [-6.371, -3.726, 5.652], [-1.615, 4.605, 5.535], [-4.771, -0.912, 5.554], [-6.332, 1.84, 5.552], [-1.587, -0.9, 5.515], [-3.211, 1.814, 5.484], [-4.842, 4.576, 5.522], [-3.679, -0.376, 7.6], [-2.979, 5.253, 7.557], [-3.396, 1.652, 7.49], [-5.335, 2.346, 7.663], [-1.75, -1.093, 7.542], [-1.843, 2.656, 8.016], [-4.816, 4.414, 7.759], [-6.486, -3.768, 7.813], [-6.761, 1.639, 8.864], [-4.777, -1.048, 9.037], [-1.746, 3.964, 9.417], [-4.758, -2.972, 8.662], [-0.471, -0.134, 8.662], [-6.61, -0.275, 9.36], [-3.88, 4.186, 10.264], [-4.66, -3.597, 10.618], [-4.035, 0.048, 10.808], [-0.971, 0.195, 10.661], [-6.881, -3.187, 10.737], [-4.145, 2.21, 10.947], [-6.423, 2.29, 10.895], [-6.196, 0.026, 11.216], [-3.656, 4.798, 12.317], [-4.231, -3.099, 12.826], [-1.156, -0.273, 12.833], [-3.609, 2.586, 13.033], [-6.677, -0.283, 13.176], [-3.882, -0.296, 13.738], [-7.109, -3.073, 13.683], [-6.347, 2.522, 13.82], [-3.101, 5.289, 13.893], [-5.968, -4.421, 15.372], [-2.804, -1.691, 15.349], [-1.986, 3.793, 15.367], [-5.138, 1.086, 15.367], [-2.36, 1.062, 15.984], [-5.544, -1.701, 16.003], [-4.779, 3.848, 16.014], [-1.554, 6.628, 15.959], [-5.958, -4.437, 18.247], [-2.769, -1.68, 18.207], [-1.947, 3.81, 18.213], [-5.159, 1.08, 18.246], [-2.371, 1.066, 18.892], [-5.537, -1.676, 18.876], [-4.759, 3.835, 18.862], [-1.568, 6.591, 18.824], [-1.164, -0.325, 20.466], [-4.346, -3.053, 20.482], [-3.571, 2.443, 20.452], [-6.74, -0.285, 20.441]]}}, {"contact_face": "(111)", "contact_strains_percent": [5.3, -1.5], "area_angstrom2": 61.6, "formula": "Ga56Lu20N62Si18", "electron_barrier_eV": 0.31, "hole_barrier_eV": 2.84, "interface_energy_J_per_m2": 0.45, "rough_electron_barrier_at_the_opposite_face_eV": 0.71, "depth_of_the_deepest_atom_whose_bonding_differs_from_the_bulks_angstrom": 5.2, "k_mesh": [6, 2, 1], "largest_force_eV_per_angstrom": 0.102, "relaxation_settled": true, "thickest_mixed_layer_angstrom": 0.7, "contact_atoms": 38, "contact_atoms_over_3.6_angstrom_from_the_semiconductors": 20, "structure_from_the_learned_potential": {"lattice_angstrom": [[0.0, 5.523, 0.0], [-11.159, -2.761, 0.0], [-5.118, 0.503, 34.376]], "species": ["Lu", "Lu", "Si", "Si", "Si", "Si", "Lu", "Lu", "Lu", "Si", "Lu", "N", "N", "N", "N", "N", "N", "N", "Ga", "Ga", "Ga", "Ga", "Ga", "Ga", "Ga", "N", "N", "N", "N", "N", "N", "N", "Ga", "Ga", "Ga", "Ga", "Ga", "Ga", "Ga", "N", "N", "N", "N", "N", "N", "N", "Ga", "Ga", "Ga", "Ga", "Ga", "Ga", "Ga", "N", "N", "N", "N", "N", "N", "N", "Ga", "Ga", "Ga", "Ga", "Ga", "Ga", "Ga", "N", "N", "N", "N", "N", "N", "N", "Ga", "Ga", "Ga", "Ga", "Ga", "Ga", "Ga", "N", "N", "N", "N", "N", "N", "N", "Ga", "Ga", "Ga", "Ga", "Ga", "Ga", "Ga", "N", "N", "N", "N", "N", "N", "N", "Ga", "Ga", "Ga", "Ga", "Ga", "Ga", "Ga", "N", "Ga", "N", "N", "N", "Ga", "Ga", "Ga", "Ga", "N", "Ga", "Ga", "N", "N", "N", "N", "N", "N", "Lu", "Lu", "Lu", "Si", "Si", "Si", "N", "Lu", "N", "Si", "Si", "Lu", "Lu", "Lu", "Lu", "Si", "Si", "Si", "Si", "Lu", "Lu", "Lu", "Lu", "Si", "Si", "Si", "Si", "Lu", "Lu"], "cartesian_positions_angstrom": [[-8.077, 2.485, -15.207], [-2.524, 3.938, -15.207], [-8.836, -0.255, -15.062], [-3.149, 1.201, -14.93], [-4.382, -0.177, -13.488], [-9.876, -1.629, -13.407], [-5.003, 2.623, -13.002], [-10.57, 1.042, -12.695], [-7.27, -0.077, -12.67], [-8.04, 2.695, -12.41], [-1.747, 0.894, -12.279], [-0.053, 5.425, -10.861], [-1.547, 2.654, -10.855], [-4.779, 2.767, -10.775], [-9.546, 0.079, -10.764], [-3.09, 0.026, -10.675], [-6.42, 0.027, -10.657], [-8.001, 2.816, -10.621], [-4.748, -0.882, -10.168], [-11.089, -0.966, -10.1], [-1.601, 4.475, -10.043], [-6.34, 1.863, -10.023], [-3.221, 1.858, -10.011], [-9.601, 1.86, -9.982], [-8.006, -0.85, -9.94], [-4.777, -0.91, -8.167], [-11.145, -0.942, -8.155], [-1.578, 4.565, -8.113], [-6.374, 1.864, -8.096], [-3.186, 1.854, -8.095], [-9.571, 1.849, -8.073], [-7.981, -0.91, -8.044], [-3.19, -0.012, -7.49], [-6.347, 0.011, -7.465], [-4.778, 2.796, -7.461], [-1.58, 2.739, -7.454], [-0.014, -0.004, -7.448], [-9.583, -0.0, -7.43], [-7.965, 2.763, -7.426], [-9.573, 0.001, -5.5], [-6.369, 0.003, -5.517], [-7.971, 2.761, -5.496], [-3.185, -0.003, -5.534], [-4.779, 2.768, -5.516], [-0.005, 0.002, -5.512], [-1.588, 2.754, -5.516], [-0.002, 1.838, -4.854], [-7.964, -0.914, -4.864], [-9.568, 1.844, -4.858], [-4.777, -0.916, -4.865], [-6.369, 1.843, -4.863], [-1.599, 4.599, -4.867], [-3.188, 1.836, -4.872], [0.0, 1.841, -2.917], [-7.971, -0.92, -2.917], [-9.565, 1.841, -2.917], [-4.783, -0.92, -2.917], [-6.377, 1.841, -2.917], [-1.594, 4.602, -2.917], [-3.188, 1.841, -2.917], [-9.565, 0.0, -2.277], [-6.377, 0.0, -2.277], [-7.971, 2.761, -2.277], [-3.188, 0.0, -2.277], [-4.783, 2.761, -2.277], [0.0, 0.0, -2.277], [-1.594, 2.761, -2.277], [-9.565, 0.0, -0.32], [-6.377, 0.0, -0.32], [-7.971, 2.761, -0.32], [-3.188, 0.0, -0.32], [-4.783, 2.761, -0.32], [0.0, 0.0, -0.32], [-1.594, 2.761, -0.32], [0.0, 1.841, 0.32], [-7.971, -0.92, 0.32], [-9.565, 1.841, 0.32], [-4.783, -0.92, 0.32], [-6.377, 1.841, 0.32], [-1.594, 4.602, 0.32], [-3.188, 1.841, 0.32], [0.0, 1.841, 2.277], [-7.971, -0.92, 2.277], [-9.565, 1.841, 2.277], [-4.783, -0.92, 2.277], [-6.377, 1.841, 2.277], [-1.594, 4.602, 2.277], [-3.188, 1.841, 2.277], [-9.565, 0.0, 2.917], [-6.377, 0.0, 2.917], [-7.971, 2.761, 2.917], [-3.188, 0.0, 2.917], [-4.783, 2.761, 2.917], [0.0, 0.0, 2.917], [-1.594, 2.761, 2.917], [-9.554, 0.002, 4.908], [-6.395, 0.004, 4.923], [-7.975, 2.774, 4.907], [-3.199, -0.035, 4.86], [-4.774, 2.746, 4.878], [-0.006, -0.001, 4.903], [-1.579, 2.78, 4.856], [-0.001, 1.85, 5.472], [-7.981, -0.922, 5.567], [-9.562, 1.848, 5.517], [-4.8, -0.948, 5.488], [-6.368, 1.864, 5.514], [-1.602, 4.608, 5.465], [-3.173, 1.821, 5.53], [-6.368, 1.93, 7.479], [-8.035, 2.7, 8.24], [-0.14, 1.878, 7.433], [-4.782, -0.842, 7.494], [-9.626, 1.868, 7.488], [-3.276, 0.39, 7.68], [-1.937, 2.639, 7.687], [-6.373, 0.091, 8.067], [-9.739, 0.04, 8.118], [-8.033, -0.897, 7.657], [-11.201, -2.693, 8.098], [-4.914, 2.929, 8.342], [-1.728, 4.624, 7.689], [-3.304, 1.975, 8.943], [-6.255, 0.338, 10.043], [-11.23, -2.554, 10.043], [-9.911, -0.018, 10.054], [-5.577, 3.168, 10.261], [-8.06, -1.032, 10.64], [-1.845, 4.521, 10.408], [-3.695, 1.891, 11.08], [-6.891, 1.932, 10.566], [-11.082, -1.044, 10.888], [-5.339, -0.804, 11.084], [-1.444, 2.519, 11.188], [-9.799, 1.803, 11.309], [-3.721, -0.333, 11.323], [-6.581, -1.1, 13.106], [-0.712, 5.386, 13.244], [-1.258, 2.647, 13.385], [-7.025, 1.601, 13.446], [-3.663, -0.262, 13.721], [-9.285, -1.308, 13.847], [-9.926, 1.448, 14.117], [-4.171, 2.488, 13.99], [-11.047, 0.076, 15.832], [-5.442, 1.432, 15.816], [-6.186, -1.326, 15.937], [-0.629, 0.081, 16.019], [-2.846, 2.846, 16.514], [-8.408, 1.546, 16.564], [-9.104, -1.205, 16.726], [-3.556, 0.067, 16.71], [-10.266, -2.513, 18.422], [-4.733, -1.202, 18.504], [-5.412, 1.559, 18.68], [-11.0, 0.254, 18.574]]}, "structure_relaxed_in_r2scan": {"lattice_angstrom": [[0.0, 5.523, 0.0], [-11.159, -2.761, 0.0], [-5.064, 0.599, 34.495]], "species": ["Lu", "Lu", "Si", "Si", "Si", "Si", "Lu", "Lu", "Lu", "Si", "Lu", "N", "N", "N", "N", "N", "N", "N", "Ga", "Ga", "Ga", "Ga", "Ga", "Ga", "Ga", "N", "N", "N", "N", "N", "N", "N", "Ga", "Ga", "Ga", "Ga", "Ga", "Ga", "Ga", "N", "N", "N", "N", "N", "N", "N", "Ga", "Ga", "Ga", "Ga", "Ga", "Ga", "Ga", "N", "N", "N", "N", "N", "N", "N", "Ga", "Ga", "Ga", "Ga", "Ga", "Ga", "Ga", "N", "N", "N", "N", "N", "N", "N", "Ga", "Ga", "Ga", "Ga", "Ga", "Ga", "Ga", "N", "N", "N", "N", "N", "N", "N", "Ga", "Ga", "Ga", "Ga", "Ga", "Ga", "Ga", "N", "N", "N", "N", "N", "N", "N", "Ga", "Ga", "Ga", "Ga", "Ga", "Ga", "Ga", "N", "Ga", "N", "N", "N", "Ga", "Ga", "Ga", "Ga", "N", "Ga", "Ga", "N", "N", "N", "N", "N", "N", "Lu", "Lu", "Lu", "Si", "Si", "Si", "N", "Lu", "N", "Si", "Si", "Lu", "Lu", "Lu", "Lu", "Si", "Si", "Si", "Si", "Lu", "Lu", "Lu", "Lu", "Si", "Si", "Si", "Si", "Lu", "Lu"], "cartesian_positions_angstrom": [[-8.007, 2.475, -15.27], [-2.47, 3.944, -15.246], [-8.719, -0.267, -15.124], [-3.095, 1.193, -14.98], [-4.29, -0.163, -13.459], [-9.767, -1.589, -13.414], [-4.963, 2.642, -13.01], [-10.464, 1.09, -12.738], [-7.158, -0.053, -12.73], [-7.961, 2.706, -12.421], [-1.732, 0.878, -12.272], [-0.055, 5.425, -10.852], [-1.563, 2.643, -10.825], [-4.781, 2.769, -10.767], [-9.574, 0.09, -10.719], [-3.083, 0.022, -10.642], [-6.419, 0.03, -10.66], [-8.009, 2.813, -10.602], [-4.749, -0.88, -10.179], [-11.103, -0.964, -10.102], [-1.595, 4.462, -10.055], [-6.346, 1.866, -10.037], [-3.222, 1.854, -10.02], [-9.609, 1.864, -9.981], [-8.016, -0.843, -9.981], [-4.781, -0.913, -8.151], [-11.152, -0.947, -8.128], [-1.578, 4.562, -8.096], [-6.376, 1.862, -8.085], [-3.191, 1.852, -8.08], [-9.574, 1.853, -8.053], [-7.983, -0.906, -8.053], [-3.19, -0.015, -7.503], [-6.356, 0.009, -7.479], [-4.782, 2.792, -7.466], [-1.584, 2.737, -7.456], [-0.017, -0.007, -7.445], [-9.582, -0.001, -7.444], [-7.968, 2.77, -7.441], [-9.572, 0.0, -5.496], [-6.372, 0.003, -5.514], [-7.971, 2.762, -5.493], [-3.187, -0.003, -5.528], [-4.781, 2.767, -5.508], [-0.006, 0.0, -5.497], [-1.59, 2.753, -5.504], [-0.002, 1.838, -4.862], [-7.966, -0.915, -4.873], [-9.568, 1.843, -4.868], [-4.779, -0.916, -4.875], [-6.372, 1.842, -4.873], [-1.602, 4.598, -4.874], [-3.19, 1.835, -4.879], [0.0, 1.841, -2.917], [-7.971, -0.92, -2.917], [-9.565, 1.841, -2.917], [-4.783, -0.92, -2.917], [-6.377, 1.841, -2.917], [-1.594, 4.602, -2.917], [-3.188, 1.841, -2.917], [-9.565, 0.0, -2.277], [-6.377, 0.0, -2.277], [-7.971, 2.761, -2.277], [-3.188, 0.0, -2.277], [-4.783, 2.761, -2.277], [0.0, 0.0, -2.277], [-1.594, 2.761, -2.277], [-9.565, 0.0, -0.32], [-6.377, 0.0, -0.32], [-7.971, 2.761, -0.32], [-3.188, 0.0, -0.32], [-4.783, 2.761, -0.32], [0.0, 0.0, -0.32], [-1.594, 2.761, -0.32], [0.0, 1.841, 0.32], [-7.971, -0.92, 0.32], [-9.565, 1.841, 0.32], [-4.783, -0.92, 0.32], [-6.377, 1.841, 0.32], [-1.594, 4.602, 0.32], [-3.188, 1.841, 0.32], [0.0, 1.841, 2.277], [-7.971, -0.92, 2.277], [-9.565, 1.841, 2.277], [-4.783, -0.92, 2.277], [-6.377, 1.841, 2.277], [-1.594, 4.602, 2.277], [-3.188, 1.841, 2.277], [-9.565, 0.0, 2.917], [-6.377, 0.0, 2.917], [-7.971, 2.761, 2.917], [-3.188, 0.0, 2.917], [-4.783, 2.761, 2.917], [0.0, 0.0, 2.917], [-1.594, 2.761, 2.917], [-9.56, 0.006, 4.886], [-6.388, 0.009, 4.901], [-7.97, 2.779, 4.886], [-3.195, -0.044, 4.833], [-4.768, 2.747, 4.875], [-0.008, 0.008, 4.882], [-1.586, 2.779, 4.851], [-0.005, 1.856, 5.487], [-7.977, -0.913, 5.572], [-9.561, 1.855, 5.516], [-4.797, -0.942, 5.497], [-6.37, 1.868, 5.537], [-1.598, 4.61, 5.493], [-3.169, 1.804, 5.545], [-6.371, 1.951, 7.489], [-8.049, 2.741, 8.291], [-0.127, 1.89, 7.445], [-4.773, -0.829, 7.482], [-9.628, 1.883, 7.451], [-3.254, 0.372, 7.706], [-1.851, 2.705, 7.828], [-6.363, 0.122, 8.096], [-9.691, 0.063, 8.118], [-8.006, -0.844, 7.575], [-11.176, -2.695, 8.124], [-4.929, 2.939, 8.367], [-1.697, 4.642, 7.585], [-3.282, 1.961, 8.893], [-6.201, 0.303, 10.054], [-11.109, -2.57, 10.041], [-9.799, -0.01, 10.04], [-5.496, 3.16, 10.247], [-7.96, -1.061, 10.607], [-1.682, 4.597, 10.741], [-3.632, 1.911, 11.088], [-6.567, 1.838, 10.946], [-10.947, -1.052, 10.898], [-5.264, -0.812, 11.108], [-1.343, 2.491, 11.181], [-9.649, 1.791, 11.275], [-3.654, -0.297, 11.335], [-6.456, -1.24, 13.148], [-0.656, 5.298, 13.319], [-1.194, 2.548, 13.415], [-6.952, 1.479, 13.577], [-3.62, -0.242, 13.721], [-9.202, -1.381, 13.886], [-9.849, 1.37, 14.138], [-4.062, 2.525, 14.035], [-10.959, 0.044, 15.903], [-5.359, 1.442, 15.907], [-6.059, -1.319, 15.998], [-0.498, 0.053, 16.085], [-2.754, 2.846, 16.587], [-8.322, 1.565, 16.629], [-8.965, -1.192, 16.769], [-3.441, 0.079, 16.765], [-10.143, -2.455, 18.522], [-4.617, -1.133, 18.624], [-5.283, 1.621, 18.782], [-10.846, 0.321, 18.648]]}}, {"contact_face": "(111)", "contact_strains_percent": [4.5, -0.7], "area_angstrom2": 61.6, "formula": "Ga56Lu20N61Si16", "electron_barrier_eV": 0.53, "hole_barrier_eV": 2.62, "interface_energy_J_per_m2": 0.57, "rough_electron_barrier_at_the_opposite_face_eV": 0.21, "depth_of_the_deepest_atom_whose_bonding_differs_from_the_bulks_angstrom": 5.2, "k_mesh": [6, 2, 1], "largest_force_eV_per_angstrom": 0.121, "relaxation_settled": true, "thickest_mixed_layer_angstrom": 0.9, "contact_atoms": 36, "contact_atoms_over_3.6_angstrom_from_the_semiconductors": 17, "structure_from_the_learned_potential": {"lattice_angstrom": [[0.0, 5.523, 0.0], [-11.159, -2.761, 0.0], [-1.195, 1.015, 34.505]], "species": ["Lu", "Lu", "Si", "Si", "Si", "N", "Lu", "Lu", "Lu", "Lu", "N", "N", "N", "N", "N", "N", "N", "Ga", "Ga", "Ga", "Ga", "Ga", "Ga", "Ga", "N", "N", "N", "N", "N", "N", "N", "Ga", "Ga", "Ga", "Ga", "Ga", "Ga", "Ga", "N", "N", "N", "N", "N", "N", "N", "Ga", "Ga", "Ga", "Ga", "Ga", "Ga", "Ga", "N", "N", "N", "N", "N", "N", "N", "Ga", "Ga", "Ga", "Ga", "Ga", "Ga", "Ga", "N", "N", "N", "N", "N", "N", "N", "Ga", "Ga", "Ga", "Ga", "Ga", "Ga", "Ga", "N", "N", "N", "N", "N", "N", "N", "Ga", "Ga", "Ga", "Ga", "Ga", "Ga", "Ga", "N", "N", "N", "N", "N", "N", "N", "Ga", "Ga", "Ga", "Ga", "Ga", "Ga", "Ga", "Ga", "N", "Ga", "N", "N", "N", "Ga", "Ga", "N", "N", "Ga", "Ga", "Ga", "N", "Lu", "N", "N", "N", "Lu", "Si", "N", "Lu", "Si", "Lu", "Si", "Lu", "Si", "Si", "Lu", "Lu", "Lu", "Si", "Si", "Si", "Si", "Lu", "Lu", "Lu", "Lu", "Si", "Si", "Si", "Si", "Lu", "Lu"], "cartesian_positions_angstrom": [[-0.952, -0.129, -15.164], [-6.384, 1.281, -15.234], [-3.817, -0.093, -15.136], [-9.483, 1.317, -14.727], [-2.897, 4.089, -13.45], [-5.99, 1.712, -13.208], [-5.738, 3.785, -12.759], [-3.913, 1.22, -12.537], [-7.838, 1.031, -12.284], [-0.208, 3.726, -12.219], [-9.582, 0.021, -10.896], [-6.412, -0.087, -10.855], [-0.018, 5.425, -10.781], [-7.932, 2.658, -10.77], [-4.735, 2.8, -10.768], [-1.534, 2.802, -10.728], [-3.242, 0.161, -10.624], [-8.003, -1.025, -10.116], [-11.137, -1.019, -10.099], [-4.76, -0.878, -10.025], [-6.276, 1.834, -10.027], [-1.692, 4.692, -10.016], [-9.576, 1.832, -10.002], [-3.113, 1.969, -9.931], [-7.981, -0.941, -8.17], [-11.146, -0.936, -8.149], [-6.356, 1.826, -8.114], [-4.794, -0.915, -8.097], [-1.607, 4.621, -8.087], [-9.564, 1.828, -8.097], [-3.173, 1.883, -8.032], [-7.962, 2.752, -7.468], [-9.56, -0.023, -7.472], [-6.395, -0.014, -7.466], [-3.199, 0.018, -7.436], [-0.002, 0.002, -7.449], [-1.557, 2.78, -7.441], [-4.784, 2.777, -7.424], [-9.561, -0.006, -5.529], [-6.386, -0.003, -5.524], [-7.968, 2.76, -5.529], [-3.192, 0.003, -5.501], [-4.787, 2.765, -5.497], [0.004, 0.001, -5.514], [-1.579, 2.766, -5.505], [0.008, 1.841, -4.858], [-7.972, -0.924, -4.863], [-9.562, 1.837, -4.869], [-4.787, -0.914, -4.858], [-6.379, 1.838, -4.862], [-1.592, 4.607, -4.859], [-3.182, 1.848, -4.861], [0.0, 1.841, -2.917], [-7.971, -0.92, -2.917], [-9.565, 1.841, -2.917], [-4.783, -0.92, -2.917], [-6.377, 1.841, -2.917], [-1.594, 4.602, -2.917], [-3.188, 1.841, -2.917], [-9.565, 0.0, -2.277], [-6.377, 0.0, -2.277], [-7.971, 2.761, -2.277], [-3.188, 0.0, -2.277], [-4.783, 2.761, -2.277], [0.0, 0.0, -2.277], [-1.594, 2.761, -2.277], [-9.565, 0.0, -0.32], [-6.377, 0.0, -0.32], [-7.971, 2.761, -0.32], [-3.188, 0.0, -0.32], [-4.783, 2.761, -0.32], [0.0, 0.0, -0.32], [-1.594, 2.761, -0.32], [0.0, 1.841, 0.32], [-7.971, -0.92, 0.32], [-9.565, 1.841, 0.32], [-4.783, -0.92, 0.32], [-6.377, 1.841, 0.32], [-1.594, 4.602, 0.32], [-3.188, 1.841, 0.32], [0.0, 1.841, 2.277], [-7.971, -0.92, 2.277], [-9.565, 1.841, 2.277], [-4.783, -0.92, 2.277], [-6.377, 1.841, 2.277], [-1.594, 4.602, 2.277], [-3.188, 1.841, 2.277], [-9.565, 0.0, 2.917], [-6.377, 0.0, 2.917], [-7.971, 2.761, 2.917], [-3.188, 0.0, 2.917], [-4.783, 2.761, 2.917], [0.0, 0.0, 2.917], [-1.594, 2.761, 2.917], [-9.571, -0.027, 4.874], [-6.393, -0.009, 4.926], [-7.948, 2.758, 4.909], [-3.206, 0.016, 4.892], [-4.774, 2.77, 4.893], [-0.014, -0.017, 4.847], [-1.587, 2.775, 4.863], [-0.014, 1.845, 5.52], [-7.998, -0.923, 5.559], [-9.562, 1.816, 5.416], [-4.786, -0.919, 5.545], [-6.338, 1.834, 5.546], [-1.623, 4.606, 5.47], [-3.172, 1.867, 5.501], [-7.985, 2.657, 8.005], [-3.03, 1.931, 7.446], [-11.145, -2.404, 7.55], [-8.071, -0.918, 7.598], [-4.737, -0.891, 7.529], [-9.646, 1.905, 7.355], [-1.328, 2.798, 7.98], [-3.149, 0.102, 8.112], [-1.533, 4.67, 7.511], [-6.292, 1.834, 7.55], [-9.462, 0.269, 8.392], [-4.649, 2.806, 8.236], [-6.373, -0.056, 8.188], [0.078, 2.428, 9.353], [-8.154, 3.456, 10.912], [-3.192, 0.549, 10.004], [-8.415, 1.557, 9.742], [-6.543, -0.557, 10.073], [-1.064, 0.977, 10.767], [-3.896, 2.098, 10.544], [-10.238, 3.096, 11.518], [-4.659, -0.629, 11.198], [-7.424, 0.678, 10.94], [-10.343, 0.935, 11.273], [-2.145, 3.494, 11.659], [-10.033, -2.028, 13.609], [-1.416, 2.093, 13.418], [-6.929, 3.504, 13.374], [-4.356, 2.179, 13.42], [-2.167, 4.908, 14.104], [-7.706, 0.736, 13.827], [-10.673, 0.777, 14.289], [-5.108, -0.529, 14.098], [-9.716, -0.611, 16.091], [-4.122, 3.541, 15.911], [-7.081, 3.592, 16.112], [-1.504, 2.212, 16.234], [-10.516, 2.22, 16.84], [-4.899, 0.837, 16.601], [-7.897, 0.877, 16.777], [-2.283, 5.017, 16.918], [-6.919, -0.484, 18.594], [-1.281, 3.64, 18.782], [-4.273, 3.64, 18.691], [-9.839, -0.443, 18.94]]}, "structure_relaxed_in_r2scan": {"lattice_angstrom": [[0.0, 5.523, 0.0], [-11.159, -2.761, 0.0], [-1.407, 1.106, 34.551]], "species": ["Lu", "Lu", "Si", "Si", "Si", "N", "Lu", "Lu", "Lu", "Lu", "N", "N", "N", "N", "N", "N", "N", "Ga", "Ga", "Ga", "Ga", "Ga", "Ga", "Ga", "N", "N", "N", "N", "N", "N", "N", "Ga", "Ga", "Ga", "Ga", "Ga", "Ga", "Ga", "N", "N", "N", "N", "N", "N", "N", "Ga", "Ga", "Ga", "Ga", "Ga", "Ga", "Ga", "N", "N", "N", "N", "N", "N", "N", "Ga", "Ga", "Ga", "Ga", "Ga", "Ga", "Ga", "N", "N", "N", "N", "N", "N", "N", "Ga", "Ga", "Ga", "Ga", "Ga", "Ga", "Ga", "N", "N", "N", "N", "N", "N", "N", "Ga", "Ga", "Ga", "Ga", "Ga", "Ga", "Ga", "N", "N", "N", "N", "N", "N", "N", "Ga", "Ga", "Ga", "Ga", "Ga", "Ga", "Ga", "Ga", "N", "Ga", "N", "N", "N", "Ga", "Ga", "N", "N", "Ga", "Ga", "Ga", "N", "Lu", "N", "N", "N", "Lu", "Si", "N", "Lu", "Si", "Lu", "Si", "Lu", "Si", "Si", "Lu", "Lu", "Lu", "Si", "Si", "Si", "Si", "Lu", "Lu", "Lu", "Lu", "Si", "Si", "Si", "Si", "Lu", "Lu"], "cartesian_positions_angstrom": [[-0.953, -0.068, -15.219], [-6.362, 1.338, -15.226], [-3.798, -0.022, -15.148], [-9.48, 1.386, -14.732], [-2.911, 4.144, -13.416], [-5.978, 1.739, -13.168], [-5.695, 3.814, -12.777], [-3.884, 1.28, -12.556], [-7.828, 1.058, -12.285], [-0.203, 3.711, -12.288], [-9.584, 0.022, -10.866], [-6.421, -0.079, -10.832], [-0.018, 5.417, -10.779], [-7.937, 2.654, -10.738], [-4.732, 2.808, -10.733], [-1.542, 2.804, -10.736], [-3.255, 0.17, -10.592], [-8.009, -1.022, -10.131], [-11.147, -1.02, -10.131], [-4.765, -0.875, -10.03], [-6.276, 1.831, -10.036], [-1.693, 4.686, -10.049], [-9.586, 1.826, -10.011], [-3.118, 1.972, -9.931], [-7.983, -0.942, -8.155], [-11.151, -0.939, -8.148], [-6.359, 1.826, -8.096], [-4.799, -0.913, -8.079], [-1.609, 4.618, -8.089], [-9.568, 1.825, -8.083], [-3.174, 1.886, -8.015], [-7.966, 2.75, -7.476], [-9.566, -0.028, -7.481], [-6.399, -0.014, -7.468], [-3.199, 0.018, -7.45], [-0.008, 0.0, -7.463], [-1.557, 2.781, -7.45], [-4.786, 2.778, -7.427], [-9.563, -0.007, -5.524], [-6.388, -0.003, -5.514], [-7.97, 2.759, -5.521], [-3.192, 0.003, -5.498], [-4.788, 2.765, -5.486], [0.002, 0.002, -5.511], [-1.578, 2.766, -5.5], [0.007, 1.84, -4.865], [-7.974, -0.926, -4.869], [-9.565, 1.836, -4.877], [-4.788, -0.914, -4.865], [-6.381, 1.838, -4.867], [-1.594, 4.607, -4.866], [-3.182, 1.847, -4.869], [0.0, 1.841, -2.917], [-7.971, -0.92, -2.917], [-9.565, 1.841, -2.917], [-4.783, -0.92, -2.917], [-6.377, 1.841, -2.917], [-1.594, 4.602, -2.917], [-3.188, 1.841, -2.917], [-9.565, 0.0, -2.277], [-6.377, 0.0, -2.277], [-7.971, 2.761, -2.277], [-3.188, 0.0, -2.277], [-4.783, 2.761, -2.277], [0.0, 0.0, -2.277], [-1.594, 2.761, -2.277], [-9.565, 0.0, -0.32], [-6.377, 0.0, -0.32], [-7.971, 2.761, -0.32], [-3.188, 0.0, -0.32], [-4.783, 2.761, -0.32], [0.0, 0.0, -0.32], [-1.594, 2.761, -0.32], [0.0, 1.841, 0.32], [-7.971, -0.92, 0.32], [-9.565, 1.841, 0.32], [-4.783, -0.92, 0.32], [-6.377, 1.841, 0.32], [-1.594, 4.602, 0.32], [-3.188, 1.841, 0.32], [0.0, 1.841, 2.277], [-7.971, -0.92, 2.277], [-9.565, 1.841, 2.277], [-4.783, -0.92, 2.277], [-6.377, 1.841, 2.277], [-1.594, 4.602, 2.277], [-3.188, 1.841, 2.277], [-9.565, 0.0, 2.917], [-6.377, 0.0, 2.917], [-7.971, 2.761, 2.917], [-3.188, 0.0, 2.917], [-4.783, 2.761, 2.917], [0.0, 0.0, 2.917], [-1.594, 2.761, 2.917], [-9.574, -0.027, 4.861], [-6.39, -0.003, 4.91], [-7.952, 2.756, 4.898], [-3.196, 0.019, 4.887], [-4.778, 2.774, 4.886], [-0.013, -0.035, 4.804], [-1.579, 2.782, 4.858], [-0.009, 1.806, 5.545], [-8.002, -0.921, 5.556], [-9.582, 1.817, 5.434], [-4.783, -0.91, 5.554], [-6.345, 1.836, 5.564], [-1.598, 4.617, 5.494], [-3.163, 1.879, 5.502], [-8.012, 2.659, 8.02], [-3.046, 1.978, 7.433], [-11.106, -2.272, 7.637], [-8.064, -0.916, 7.56], [-4.745, -0.863, 7.519], [-9.667, 1.92, 7.358], [-1.461, 2.923, 8.098], [-3.16, 0.15, 8.125], [-1.523, 4.755, 7.518], [-6.308, 1.837, 7.573], [-9.473, 0.25, 8.366], [-4.662, 2.838, 8.257], [-6.387, -0.061, 8.223], [0.031, 2.088, 9.078], [-8.035, 3.304, 10.922], [-3.183, 0.573, 9.999], [-8.54, 1.378, 9.778], [-6.527, -0.601, 10.083], [-1.048, 0.927, 10.788], [-3.848, 2.156, 10.547], [-10.152, 3.103, 11.49], [-4.66, -0.52, 11.236], [-7.506, 0.537, 11.006], [-10.321, 0.972, 11.315], [-2.056, 3.556, 11.515], [-9.974, -1.929, 13.566], [-1.376, 2.145, 13.381], [-6.866, 3.58, 13.404], [-4.3, 2.273, 13.418], [-2.154, 4.978, 14.077], [-7.712, 0.825, 13.87], [-10.669, 0.908, 14.252], [-5.076, -0.428, 14.13], [-9.778, -0.495, 16.076], [-4.155, 3.668, 15.971], [-7.117, 3.746, 16.151], [-1.538, 2.359, 16.244], [-10.623, 2.35, 16.844], [-4.984, 0.967, 16.626], [-7.984, 1.021, 16.829], [-2.368, 5.197, 16.884], [-7.069, -0.352, 18.661], [-1.468, 3.785, 18.85], [-4.42, 3.805, 18.732], [-10.043, -0.289, 18.9]]}}], "notes_on_the_results": {"notes": ["in cells 1 and 2 one or more of the contact's atoms have at least four N neighbours, as in their nitride, which the mixed layer's thickness can miss; the barrier is that of this reacted interface", "in cells 1, 2 and 3 the two interfaces together hold much more N than the semiconductor's formula gives, as the search could add and remove atoms; a real contact with less N to draw on could have another barrier", "in 1 of its 3 cells the two crystals have mixed, so the interface isn't abrupt: the barrier there is that of the mixed layer found, and not of the contact's own crystal and face, and the interface energy includes the heat of that reaction, as far as this thin cell and short search let it go", "the search could add or remove atoms at the chemical potentials given, as if from a reservoir, and the interface energy includes what that gained; had the two crystals been their only source, with pure elements left over, the same cells would give 1.41 J/m², or less if those elements reacted in turn", "the bulk lattices, and any relaxation that isn't's, with its printed forces, are from older builds, which hold a lanthanide's 4f shell in the core by other PAW files: pslibrary's, with an added f projector"]}, "run_times": ["structure search with the learned potential PET-MAD, 4 runs (111 to 160 atoms): 402 to 576 s each on 16 vCPUs (Intel Xeon).", "r²SCAN relaxation in our DFT code, 3 runs (153 to 160 atoms): 435 to 1,866 s each on 16 vCPUs (AMD EPYC).", "r²SCAN single point of a contact's cell in our DFT code (160 atoms): 54 s on 32 vCPUs (AMD EPYC).", "r²SCAN single point of the bulk semiconductor in our DFT code (4 atoms): 3 s on 16 vCPUs (AMD EPYC).", "r²SCAN single points of the bulk references in our DFT code, 3 runs (2 to 4 atoms): 4 to 13 s each on 8 vCPUs (AMD EPYC, Intel Xeon).", "r²SCAN single points of the bulk references in our DFT code, 3 runs (2 to 4 atoms): 4 to 7 s each on 16 vCPUs (AMD EPYC).", "r²SCAN single point of a contact's cell in our DFT code, 2 runs (153 to 156 atoms): 68 to 143 s each on 16 vCPUs (AMD EPYC, Intel Xeon)."]}